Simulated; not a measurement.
{"formula": "CaLa2Pt4Ge3", "space_group": "P-4m2", "property": "optical response and colour of a metal", "method": {"name": "r²SCAN", "program": "dft", "known_error": "In our tests on 21 metals, its reflectance near 633 nm missed the measured one by 4 percentage points in the median, but by 19 to 28 in copper, TiN and AuAl₂, and in an earlier test by 38 in VN."}, "notes": ["The spectrum is that of independent particles, without local fields or spin–orbit coupling. The free electrons' damping isn't calculated, but taken as 0.1 eV. The transitions between bands are smeared by 0.1 eV, and their lifetimes, which would smooth peaks and dips, are left out.", "A reflectance is a flat surface's at normal incidence, and the colour is that of its mirror reflection in daylight. They and ε are means over polarisations. The film is free-standing and has that mean ε, and the sunlight is AM1.5G. The sphere is far smaller than the wavelength, and a value for a range is a mean over photon energy. The dip is the lowest clear local minimum from 390 to 750 nm, and its place is only rough.", "r²SCAN misplaces the f levels of La, so the transitions from or to them are unreliable.", "The lowest plasmon is taken as the first energy at which ε₁ rises through zero with an ε₂ under 2, or under 5 if that zero is sharp. The strongest peak of energy loss can lie far higher. Over 8 eV ε₁ often grazes zero, so the plasmon can be many eV wide, and another zero could have counted. Its energy hasn't been tested against measurement."], "values": {"unscreened_plasma_energy_of_free_electrons_eV": 3.63, "least_unscreened_plasma_energy_over_polarisations_eV": 3.17, "polarisation_of_plasmon_and_onset": "across c", "lowest_plasmon_eV": 13.41, "interband_onset_eV": null, "reflectance_percent": {"450 nm": 44, "550 nm": 38, "633 nm": 44, "650 nm": 44}, "permittivity_at_633_nm": {"ε1": 1.0, "ε2": 12}, "dip_in_reflectance": {"wavelength_nm": 400, "reflectance_percent": 37}, "interband_ε2": {"0.5 eV": 69, "0.75 eV": 38, "1 eV": 28, "1.25 eV": 22, "1.5 eV": 12, "2 eV": 12, "3 eV": 9.9, "5 eV": 8.1}, "colour_CIELAB": {"L*": 70, "a*": 5, "b*": -3, "C*": 5}, "sunlight_absorbed_by_an_opaque_piece_percent": 48, "daylight_through_a_10_nm_film_percent": 39, "width_of_hyperbolic_range_eV": 0.0, "absorption_of_a_small_sphere_in_water_um2_per_um3": {"400 to 700 nm": 17, "700 to 1350 nm": 8.6}, "mean_interband_ε2_from_800_to_2500_nm": 31}, "structure": {"cell": {"a": 4.36, "c": 10.923}, "sites": [["Ca", "1a", 0, 0, 0], ["La", "2g", 0, 0.5, 0.2706], ["Pt", "1c", 0.5, 0.5, 0.5], ["Pt", "1d", 0, 0, 0.5], ["Pt", "2g", 0, 0.5, 0.8446], ["Ge", "1b", 0.5, 0.5, 0], ["Ge", "2g", 0, 0.5, 0.6204]], "relaxed_in": "r²SCAN", "starting_structure": "a calculated one from the Alexandria database"}, "ground_state": {"method": "r²SCAN", "program": "dft", "energy_above_hull_meV_per_atom": 113, "magnetic_order": "none"}, "notes_on_the_results": {"notes": ["The free electrons' plasma energy is 3.63 eV (3.8 across c and 3.2 along c). The plasmon is given for light polarised across c, where the crystal conducts best. That polarisation's ε₁ first rises through zero at 1.51 eV, but with an ε₂ of 11 that is too damped to count as a plasmon. The lowest zero that is sharp, or has little loss, is the plasmon at 13.41 eV.", "Up to 8 eV, the mean ε₂ of the transitions between bands has local peaks of 13 at 2.7 eV and 12 at 3.6 eV. For light polarised across c, the ε₂ of the transitions between bands is already over 1 at 0.3 eV, the lowest energy that is looked at, so no onset is given. A clear window, in which it stays under 1 just above the plasmon, is looked for only where the plasmon lies under 5 eV.", "At 633 nm, by axis, ε is 3.7 + 11i across c and −4.3 + 14i along c. Depending on the polarisation, it reflects 39% across c and 55% along c, a contrast of 16 points.", "The absorption of a small sphere of it in water has no strong, clear peak between 0.5 and 5 eV, but rises to 55 μm² per μm³ by 5 eV. The sphere's plasmon needs ε₁ near −3.5 and a small ε₂.", "From 3.69 eV to 5.43 eV, ε₁ is negative for one polarisation and positive for another, and that is the widest of several such stretches. But to count as hyperbolic it has to be larger in size than ε₂ in both, and no such range is 0.05 eV wide. Within that stretch it comes nearest at 3.80 eV, where ε is 2.3 + 11i across c and −3.2 + 14i along c."]}, "run_times": {"this_property": ["r²SCAN single point with independent-particle optics (10 atoms, 294 k-points, 147-point k-mesh for the optics, 185 bands, k·p interpolation between the k-points): 2.8 min on 4 vCPUs (Intel Xeon)."]}}